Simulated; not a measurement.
{"formula": "MgMn4O8", "space_group": "Pm", "property": "refractive index and optical absorption", "method": {"name": "r²SCAN+U by independent particles, moved to HSE06's gap, without excitons, local fields, phonons or spin–orbit coupling", "program": "dft", "known_error": "We have no test on magnets, and in our tests on 54 other crystals with direct gaps over 1.2 eV, it missed the refractive index measured below the gap by 3% on average."}, "notes": ["In a magnet one shift for all transitions is crude, and those within an ion's own shell, which colour many such crystals, are missing. Its magnetic order, with its orbitals, has less symmetry than the given structure, and so adds to any difference between polarisations. Domains, or warmth, would average that part out.", "The onsets share the error of HSE06's gap. In our tests on 44 magnetic insulators of 3d metals, HSE06 missed the measured gap, mostly an edge of absorption, by 0.7 eV on average, and was usually too wide.", "The remaining notes are on the crystal's structure and ground state.", "In our tests on oxides, the gap in r²SCAN with a U missed measured ones by 0.5 eV on average, and was about as often too wide as too narrow.", "r²SCAN+U can choose the wrong magnetic order, or give one to a crystal that really has none."], "caution": "The crystal's structure or ground state is in some doubt; see the notes after the results.", "structure": {"cell": {"a": 5.282, "b": 2.854, "c": 9.072, "beta": 92.06}, "sites": [["Mg", "1a", 0, 0, 0], ["Mn", "1a", 0.0096, 0, 0.6975], ["Mn", "1a", 0.3667, 0, 0.2323], ["Mn", "1b", 0.4945, 0.5, 0.9202], ["Mn", "1b", 0.8497, 0.5, 0.4362], ["O", "1a", 0.2963, 0, 0.8351], ["O", "1a", 0.6398, 0, 0.0358], ["O", "1a", 0.7358, 0, 0.5632], ["O", "1a", 0.9887, 0, 0.3348], ["O", "1b", 0.1261, 0.5, 0.5829], ["O", "1b", 0.2057, 0.5, 0.1065], ["O", "1b", 0.5347, 0.5, 0.329], ["O", "1b", 0.8798, 0.5, 0.8221]], "relaxed_in": "r²SCAN+U (U = 1.7 eV on Mn)", "starting_structure": "a calculated one from the Materials Project"}, "values": {"refractive_index_at_long_wavelengths": 2.32, "electronic_permittivity": 5.4, "refractive_index_at_589_nm": 2.48, "refractive_index_at_589_nm_by_polarisation": {"at 26° from a": 2.28, "at 28° from c": 2.48, "nearly perpendicular to the ac plane": 2.66}, "birefringence_at_long_wavelengths": 0.345, "birefringence_at_589_nm": 0.378, "abbe_number": null, "onset_of_direct_absorption_at_1_per_μm_eV": 2.73, "onset_above_band_gap_eV": 0.16, "onset_of_direct_absorption_at_10_per_μm_eV": 2.91, "direct_absorption_at_589_nm_per_μm": 0, "efficiency_of_an_ideal_solar_cell_0.5_μm_thick_by_direct_absorption_percent": 7.8}, "ground_state": {"method": "r²SCAN+U", "program": "dft", "energy_above_hull_meV_per_atom": 74, "magnetic_order": "antiferromagnetic"}, "notes_on_the_results": {"notes": ["Every transition is moved up by 1.14 eV, which makes the least direct gap 2.71 eV, as in HSE06. The band gap in HSE06 is 2.57 eV, and without phonons nothing is absorbed between the two.", "The transition across r²SCAN+U's least direct gap is weak: its Kane energy 2|p|²/m is 0.02 eV, as a mean over polarisations. No transition at that point up to 3.0 eV higher has a mean Kane energy of 1 eV.", "The polarisations' onsets lie close together: their spread, from where one reaches 1 per μm to where all do, is 0.06 eV.", "Up to 10 eV, the mean ε₂, smoothed by 0.1 eV, has peaks of 1.8 at 3.0 eV and 7.5 at 5.6 eV.", "The mean index rises by 0.1778 from 656 to 486 nm, for an Abbe number of 8.3, which doesn't count, since the crystal absorbs at or near those wavelengths.", "Sunlight (AM1.5G) offers 5.4 mA/cm² above the band gap of 2.57 eV, of which a film 500 nm thick on a mirror, with no reflection at its front, absorbs 3.7 by direct transitions. With only the radiative loss of a perfect absorber with that gap, a film's efficiency would be 7.8%.", "The remaining notes are on the crystal's structure and ground state.", "Another structure of this formula, one from the Materials Project in space group R-3m, lies 23 meV per atom below the crystal."]}, "run_times": {"this_property": ["HSE06 single point with band energies (26 atoms, 32 k-points, bands at 8 k-points, spin-polarised): 1.9 min on 16 vCPUs (Intel Xeon).", "r²SCAN+U single point with independent-particle optics (26 atoms, 160 k-points, 40-point k-mesh for the optics, 224 bands, k·p interpolation between the k-points, spin-polarised): 3.3 min on 16 vCPUs (Intel Xeon).", "r²SCAN+U single point with independent-particle optics (26 atoms, 160 k-points, 1 k-point for the optics, 75 empty bands, spin-polarised): 3.6 min on 16 vCPUs (Intel Xeon).", "Together these used 2.4 vCPU-hours."]}}